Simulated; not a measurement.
{"formula": "BaYbI4", "space_group": "P2/m", "property": "effective masses", "method": {"name": "r²SCAN+rVV10 without spin–orbit coupling or phonons, as the bare bands' conductivity masses, averaged over each edge's carriers at 300 K", "program": "The DFT code and BoltzTraP2 26.3.1"}, "notes": ["The layers lie in the bc plane.", "A carrier's mass is the harmonic mean over directions.", "The distance to the next band is the least at one k-point, among the states within 0.1 eV of the edge.", "Spin–orbit coupling on its heavy atoms can change the masses markedly.", "Values are capped at 50 mₑ. A heavier mass is only rough, and the interpolation's noise can make it far too light.", "The remaining notes are on the crystal's structure and ground state.", "r²SCAN binds trivalent Yb too weakly, by about 0.6 eV for each Yb atom beyond its usual error, and divalent YbCl₂ by 0.4, in our tests against measurement.", "r²SCAN puts ytterbium's filled 4f states too high, so the real gap may be much wider than r²SCAN's.", "The ground state's two gaps alone don't show whether spin–orbit coupling has inverted the bands.", "With spin–orbit coupling a gap in r²SCAN+rVV10 is usually too narrow, unless the bands are inverted, so it needn't be nearer the real one than the gap without."], "caution": "Some of these results are doubtful; see the notes after them.", "structure": {"cell": {"a": 7.416, "b": 4.707, "c": 8.358, "beta": 110.85}, "sites": [["Ba", "1a", 0, 0, 0], ["Yb", "1f", 0, 0.5, 0.5], ["I", "2m", 0.2522, 0, 0.7238], ["I", "2n", 0.2614, 0.5, 0.2809]], "relaxed_in": "r²SCAN+rVV10", "starting_structure": "a calculated one from the Alexandria database"}, "values": {"electron_mass_mₑ": 0.57, "electron_masses_by_direction_mₑ": {"along b": 0.39, "at 16° from the normal to the ab plane": 0.56, "at 16° from a": 1.2}, "electron_mass_within_layers_mₑ": 0.49, "electron_density_of_states_mass_mₑ": 0.72, "effective_density_of_conduction_states_at_300_K_per_cm3": 1.5e+19, "conduction_bottom_at": "Γ", "distance_to_the_next_conduction_band_eV": 0.33, "hole_mass_mₑ": "over 50", "hole_masses_by_direction_mₑ": {"along b": 48, "at 2° from the normal to the ab plane": "over 50", "at 2° from a": "over 50"}, "hole_mass_within_layers_mₑ": "over 50", "hole_density_of_states_mass_mₑ": "over 50", "valence_top_at": "Γ", "distance_to_the_next_valence_band_eV": 0.0}, "ground_state": {"method": "r²SCAN+rVV10", "program": "dft", "energy_above_hull_meV_per_atom": 74, "magnetic_order": "none"}, "notes_on_the_results": {"notes": ["Holes, whose edge lies at Γ: 48.0 mₑ along b, 630 at 2° from the normal to the ab plane and 1100 at 2° from a, with a harmonic mean of 130. Within the layers the mass runs from 48.0 mₑ along b to 660 along c, with a harmonic mean of 90, or 49.0 with the heavier counted as 50. Their density-of-states mass, with all bands and valleys, is 54 mₑ. Two bands meet at the edge, to within 5 meV.", "The gap of these bands, 0.63 eV, is well under HSE06's, 2.79, so their edges may be other states than the real ones, or have other shapes.", "r²SCAN+rVV10 puts ytterbium's filled 4f states too high, so the holes here may be theirs where a real crystal's aren't.", "The remaining notes are on the crystal's structure and ground state.", "Another structure of this formula, one built by analogy in space group C2/c, lies 8 meV per atom below the crystal."], "on_the_method": {"known_error": "We have no test on bands as narrow as its holes', whose masses depend strongly on the functional, and whose real carriers often hop as small polarons."}}, "run_times": {"this_property": ["r²SCAN+rVV10 single point with band energies, 5 runs (6 atoms, 96 k-points): from 5 s (bands at 63 k-points) to 18 s (bands at 320 k-points) on 16 vCPUs, summing to 56 s.", "r²SCAN+rVV10 single point with band energies (6 atoms, 96 k-points, bands at 1 k-point): 13 s on 4 vCPUs (Intel Xeon).", "BoltzTraP2, band interpolation and Boltzmann transport (6 atoms, 9 bands, 559 irreducible k-points): 5 s on 4 vCPUs (AMD EPYC).", "Together these used 16 vCPU-minutes."]}}